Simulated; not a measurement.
{"material": "amorphous Y₀.₈Zr₀.₂O₁.₆ on GaN", "family": "amorphous insulators on GaN and silicon carbide", "design": {"channel": "GaN", "host": "Y", "guest": "Zr", "share": 0.2, "nitrogen": 0}, "what": "one cell of amorphous Y₀.₈Zr₀.₂O₁.₆", "formula": "Y32Zr8O64", "method": "Quenched from the melt with the learned potential PET-MAD, which also gave the vibrations, and relaxed with its cell in r²SCAN (our DFT code). The gap with vibrations is from one snapshot, so its difference from the gap at rest is noisy. A gap is at Γ. It passes over one filled level for every 20 anions, and up to as many empty ones that are spread over fewer than ten atoms. The optical permittivity is from r²SCAN in VASP.", "check_against_measurements": {"summary": "Barriers for holes were compared with 18 photoemission values from three groups, mostly of simple oxides on GaN. A change of insulator within one group's values was 0.63 eV off, against 1.03 eV for predicting no change, but among the metal oxides alone it was hardly better than predicting no change. Barriers for electrons failed the same check (1.6 eV off, no better than no change), and oxynitrides, the interface's own dipole and the other properties are unchecked.", "properties": {"barrier for holes": {"bar": "missed, with an error in a change of 0.63 eV, where 0.5 was allowed and predicting no change gives 1.03", "least_change_taken_as_resolved": "0.65 eV"}}, "failed": {"barrier for electrons": "an error in a change of 1.63 eV, against a bar of 0.50 and 1.60 for predicting no change"}}, "known_limit": "Against 12 measured cases on GaN and SiC, ten of this method's conduction edges were within about 0.8 eV, as often high as low. MgO's was about 3 eV too low, and that of an oxide of Al and Ti 1.5 eV too high. So a change in the barrier for electrons between insulators was no better than predicting none.", "caveats": ["By our own rule, a cell is partly crystallised if its cations' strongest Bragg peak is over half a perfect crystal's. Glassy ones have 0.15 to 0.4 of it, and some lie between.", "The hybrid's gaps of these glasses can miss those of real films by about 2 eV either way. Silica's is 9.9 eV against a measured 8.9 (Afanas'ev and Stesmans, 2000), and MgO's barriers on GaN are 2.3 eV for holes and 0.1 for electrons, against a measured 1.2 and 2.8 (Supardan and colleagues, 2019)."], "quench_ps": 13.8, "partly_crystallised": false, "density_g_cm3": 4.95, "optical_permittivity_zz": 3.827, "gap_ev": {"r2scan": 4.248, "hse06": 5.243, "dielectric_dependent_pbe0": 6.078, "dielectric_dependent_pbe0_with_vibrations": 5.71}, "cations": {"Y": {"anions_around": 6.25, "median_bond_angstrom": 2.282}, "Zr": {"anions_around": 5.875, "median_bond_angstrom": 2.12}}, "largest_force_left_ev_angstrom": 0.058, "structure_from_learned_potential": {"lattice_angstrom": [[11.585, 0.0, 0.0], [0.0, 11.585, 0.0], [0.0, 0.0, 11.585]], "sites_fractional": [["O", 0.1423, 0.2209, 0.1326], ["O", 0.0503, 0.8951, 0.2988], ["O", 0.561, 0.5149, 0.8857], ["O", 0.9321, 0.5089, 0.26], ["O", 0.1398, 0.0773, 0.4209], ["O", 0.6082, 0.9145, 0.5765], ["Zr", 0.6871, 0.7696, 0.0894], ["Zr", 0.4127, 0.5958, 0.7819], ["Y", 0.604, 0.518, 0.5196], ["O", 0.9607, 0.2005, 0.3285], ["Y", 0.2516, 0.1026, 0.7798], ["O", 0.3631, 0.4346, 0.0055], ["O", 0.0199, 0.0349, 0.0573], ["Y", 0.6987, 0.6225, 0.8147], ["Y", 0.6643, 0.8864, 0.7529], ["O", 0.4507, 0.2249, 0.7608], ["Y", 0.1711, 0.6901, 0.6075], ["Zr", 0.2534, 0.5003, 0.3711], ["O", 0.3784, 0.4624, 0.4729], ["O", 0.9375, 0.3184, 0.0812], ["Y", 0.0471, 0.3568, 0.2329], ["Y", 0.8544, 0.9749, 0.9722], ["Y", 0.0936, 0.0698, 0.2355], ["O", 0.9298, 0.2939, 0.6332], ["O", 0.1103, 0.5108, 0.0327], ["O", 0.6075, 0.2933, 0.9556], ["Y", 0.0525, 0.2303, 0.5089], ["O", 0.1051, 0.399, 0.4198], ["O", 0.9825, 0.8275, 0.9298], ["O", 0.5756, 0.6044, 0.1385], ["Y", 0.7607, 0.2416, 0.0727], ["O", 0.3399, 0.6683, 0.9262], ["O", 0.4103, 0.8727, 0.3453], ["O", 0.7908, 0.8974, 0.132], ["Zr", 0.8092, 0.1095, 0.3873], ["O", 0.6796, 0.0675, 0.0011], ["Y", 0.5586, 0.2575, 0.3382], ["O", 0.4244, 0.1106, 0.032], ["O", 0.2703, 0.4937, 0.7351], ["Y", 0.2663, 0.5896, 0.0948], ["O", 0.8448, 0.9435, 0.7773], ["O", 0.516, 0.9815, 0.8195], ["O", 0.0157, 0.3675, 0.869], ["Y", 0.9655, 0.5664, 0.4471], ["Y", 0.5043, 0.7147, 0.2875], ["Y", 0.608, 0.3498, 0.7764], ["Y", 0.424, 0.9947, 0.1865], ["O", 0.9275, 0.0763, 0.5422], ["O", 0.7315, 0.4354, 0.0872], ["O", 0.0644, 0.1119, 0.8088], ["Y", 0.3288, 0.2698, 0.1079], ["O", 0.773, 0.5803, 0.4561], ["Y", 0.141, 0.8868, 0.0136], ["Y", 0.3564, 0.3498, 0.6237], ["O", 0.2444, 0.9611, 0.1739], ["O", 0.5007, 0.3323, 0.1682], ["O", 0.5112, 0.8365, 0.1001], ["O", 0.7723, 0.7416, 0.6789], ["O", 0.2379, 0.4217, 0.219], ["O", 0.333, 0.6362, 0.2726], ["O", 0.7174, 0.1782, 0.2489], ["O", 0.8141, 0.9397, 0.3785], ["Y", 0.2203, 0.8014, 0.3048], ["Y", 0.4229, 0.8376, 0.5467], ["O", 0.6973, 0.7405, 0.286], ["O", 0.3478, 0.7091, 0.6654], ["O", 0.0179, 0.5755, 0.6309], ["Zr", 0.9261, 0.7776, 0.7773], ["O", 0.0471, 0.8217, 0.6685], ["Y", 0.7342, 0.7796, 0.4806], ["Zr", 0.5518, 0.4482, 0.0534], ["O", 0.3946, 0.149, 0.2881], ["Zr", 0.5492, 0.1258, 0.9141], ["O", 0.8716, 0.164, 0.924], ["O", 0.4566, 0.2316, 0.5086], ["O", 0.732, 0.4705, 0.7006], ["O", 0.1512, 0.6339, 0.422], ["Y", 0.9236, 0.5154, 0.0318], ["O", 0.7208, 0.7932, 0.9219], ["O", 0.2226, 0.2385, 0.9183], ["Y", 0.316, 0.1059, 0.4632], ["O", 0.8261, 0.6623, 0.1159], ["Y", 0.5543, 0.1062, 0.6169], ["O", 0.2181, 0.8438, 0.4972], ["O", 0.6781, 0.1638, 0.4793], ["O", 0.4977, 0.4708, 0.6758], ["O", 0.6814, 0.1643, 0.7491], ["O", 0.3817, 0.0122, 0.6078], ["Y", 0.8815, 0.1341, 0.7264], ["Y", 0.741, 0.5396, 0.2585], ["Y", 0.4268, 0.8405, 0.9158], ["Y", 0.1958, 0.4213, 0.8894], ["O", 0.9279, 0.7534, 0.4405], ["Y", 0.9227, 0.4523, 0.7274], ["O", 0.5476, 0.694, 0.4738], ["O", 0.537, 0.7337, 0.7885], ["O", 0.1625, 0.7416, 0.1292], ["O", 0.2699, 0.9372, 0.8866], ["Zr", 0.0407, 0.2054, 0.9664], ["Y", 0.0299, 0.9193, 0.4934], ["O", 0.6163, 0.4339, 0.3588], ["Y", 0.8959, 0.8027, 0.2542], ["O", 0.8853, 0.6037, 0.8567], ["O", 0.2228, 0.2122, 0.6075]]}, "structure_after_r2scan": {"lattice_angstrom": [[11.619, 0.306, 0.116], [0.306, 11.474, 0.122], [0.116, 0.122, 11.582]], "sites_fractional": [["O", 0.1488, 0.2135, 0.1311], ["O", 0.051, 0.8917, 0.3014], ["O", 0.5581, 0.5184, 0.8865], ["O", 0.9372, 0.5197, 0.2527], ["O", 0.1478, 0.0729, 0.4178], ["O", 0.6035, 0.9244, 0.575], ["Zr", 0.6979, 0.7807, 0.1017], ["Zr", 0.4089, 0.6051, 0.7943], ["Y", 0.6187, 0.5243, 0.5333], ["O", 0.9619, 0.2018, 0.3282], ["Y", 0.2588, 0.1037, 0.774], ["O", 0.357, 0.4379, 0.9975], ["O", 0.0295, 0.0293, 0.0514], ["Y", 0.6988, 0.6283, 0.8259], ["Y", 0.6691, 0.8899, 0.7466], ["O", 0.4474, 0.2346, 0.7574], ["Y", 0.1884, 0.661, 0.6005], ["Zr", 0.2368, 0.5023, 0.3657], ["O", 0.3139, 0.5106, 0.5109], ["O", 0.9383, 0.3067, 0.0827], ["Y", 0.0503, 0.355, 0.2262], ["Y", 0.8646, 0.9666, 0.9714], ["Y", 0.0915, 0.0639, 0.2349], ["O", 0.9221, 0.2916, 0.6298], ["O", 0.1041, 0.5035, 0.0386], ["O", 0.6085, 0.2916, 0.9582], ["Y", 0.0494, 0.2263, 0.5064], ["O", 0.0981, 0.3961, 0.411], ["O", 0.998, 0.8212, 0.9201], ["O", 0.5753, 0.604, 0.1345], ["Y", 0.7634, 0.2354, 0.0759], ["O", 0.3356, 0.6885, 0.9415], ["O", 0.414, 0.8587, 0.3449], ["O", 0.829, 0.8775, 0.1372], ["Zr", 0.8068, 0.1217, 0.3981], ["O", 0.6875, 0.0591, 0.0124], ["Y", 0.5537, 0.2745, 0.34], ["O", 0.4324, 0.1082, 0.0361], ["O", 0.2652, 0.5131, 0.7501], ["Y", 0.2581, 0.5862, 0.0939], ["O", 0.8489, 0.9402, 0.7752], ["O", 0.5202, 0.9903, 0.8192], ["O", 0.0101, 0.3696, 0.8719], ["Y", 0.963, 0.56, 0.4469], ["Y", 0.5043, 0.6868, 0.2991], ["Y", 0.6032, 0.3527, 0.7785], ["Y", 0.4269, 0.9888, 0.1942], ["O", 0.9318, 0.0731, 0.5425], ["O", 0.7297, 0.4284, 0.087], ["O", 0.0685, 0.1114, 0.8032], ["Y", 0.332, 0.268, 0.1065], ["O", 0.7776, 0.564, 0.4497], ["Y", 0.1515, 0.8793, 0.0053], ["Y", 0.3475, 0.3639, 0.6314], ["O", 0.2503, 0.9478, 0.1685], ["O", 0.494, 0.3407, 0.1702], ["O", 0.5222, 0.8456, 0.1001], ["O", 0.7748, 0.7387, 0.6784], ["O", 0.2391, 0.414, 0.2162], ["O", 0.3298, 0.6287, 0.2654], ["O", 0.7178, 0.1961, 0.2575], ["O", 0.7939, 0.9574, 0.393], ["Y", 0.2276, 0.8007, 0.3058], ["Y", 0.4204, 0.8407, 0.5488], ["O", 0.6889, 0.733, 0.2834], ["O", 0.3474, 0.7194, 0.6772], ["O", 0.0307, 0.5534, 0.622], ["Zr", 0.9294, 0.7701, 0.7739], ["O", 0.0457, 0.7959, 0.6553], ["Y", 0.7326, 0.7905, 0.464], ["Zr", 0.5523, 0.4527, 0.0546], ["O", 0.4024, 0.1514, 0.2895], ["Zr", 0.5604, 0.1235, 0.9202], ["O", 0.874, 0.1596, 0.9229], ["O", 0.4456, 0.2557, 0.5045], ["O", 0.7293, 0.4732, 0.7086], ["O", 0.131, 0.6388, 0.3938], ["Y", 0.9195, 0.4993, 0.0203], ["O", 0.7217, 0.8007, 0.9258], ["O", 0.2215, 0.2354, 0.9135], ["Y", 0.3143, 0.126, 0.4619], ["O", 0.8193, 0.6472, 0.1037], ["Y", 0.5484, 0.1163, 0.6194], ["O", 0.2224, 0.8247, 0.4944], ["O", 0.673, 0.189, 0.4891], ["O", 0.4912, 0.4775, 0.6764], ["O", 0.6788, 0.1602, 0.7531], ["O", 0.3763, 0.0234, 0.6056], ["Y", 0.8822, 0.1308, 0.727], ["Y", 0.7421, 0.5364, 0.2551], ["Y", 0.4388, 0.8499, 0.9237], ["Y", 0.1902, 0.4194, 0.8917], ["O", 0.9186, 0.7491, 0.4222], ["Y", 0.9217, 0.4492, 0.7229], ["O", 0.5524, 0.6972, 0.4856], ["O", 0.5381, 0.739, 0.7928], ["O", 0.133, 0.7352, 0.1394], ["O", 0.2783, 0.9456, 0.8863], ["Zr", 0.0441, 0.1968, 0.9632], ["Y", 0.0262, 0.9049, 0.4895], ["O", 0.5864, 0.4667, 0.3605], ["Y", 0.9526, 0.7524, 0.2261], ["O", 0.8892, 0.601, 0.8513], ["O", 0.2177, 0.2274, 0.6045]]}, "run_times": ["r²SCAN and HSE06 on the channel's crystal in our DFT code (4 atoms): 11 s on 16 vCPUs (Intel Xeon).", "melt, quench and vibrations of the glass with PET-MAD, 6 runs (104 atoms): 812 to 2,100 s each on 4 vCPUs (AMD EPYC, Intel Xeon).", "r²SCAN relaxation of the glass in our DFT code, 6 runs (104 atoms): 89 to 534 s each on 16 vCPUs (AMD EPYC).", "levels of the glass in our DFT code, once with HSE06 and twice with dielectric-dependent PBE0, 6 runs (104 atoms): 220 to 393 s each on 16 vCPUs (AMD EPYC).", "melt and quench of the insulator on the channel with PET-MAD, 10 runs (281 atoms): 945 to 1,858 s each on 16 vCPUs (AMD EPYC, Intel Xeon).", "r²SCAN relaxation of the stack in our DFT code, 10 runs (371 atoms): 319 to 731 s each on 16 vCPUs (AMD EPYC, Intel Xeon)."]}